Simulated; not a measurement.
{"formula": "ZrO2", "space_group": "P4_2/nmc", "property": "quasiparticle band gap", "method": {"name": "G₀W₀ from r²SCAN, without phonons or spin–orbit coupling, but for the values that name the coupling", "program": "dft", "known_error": "In our tests on 47 oxides of early transition metals, G₀W₀ from r²SCAN was nearly always too wide: by 0.3 eV on average against ten band gaps, and by 1.2 against 37 edges of absorption. With Ti, V or Cr that is probably partly because our basis is incomplete."}, "notes": ["For the gap with spin–orbit coupling, each band edge is moved as the coupling moves it in r²SCAN.", "Excitons absorb light below this gap: by some tens of meV in a covalent semiconductor, by up to several tenths of an eV in an oxide, and by 1 to 4 eV where molecular ions or separate groups, such as NO₂⁻ or VO₄³⁻, hold them.", "The DFT code gives the quasiparticle levels, and our own scripts extrapolate them in plane waves and k-points and interpolate them onto a denser mesh of k-points.", "Coordinates of k are in the reciprocal axes of the conventional cell."], "caution": "Some of these results are doubtful; see the notes after them.", "structure": {"origin_choice": 2, "cell": {"a": 3.601, "c": 5.228}, "sites": [["Zr", "2a", 0.75, 0.25, 0.75], ["O", "4d", 0.25, 0.25, 0.0532]], "relaxed_in": "r²SCAN", "starting_structure": "a calculated one from the Materials Project"}, "values": {"band_gap_eV": 6.06, "gap_type": "indirect, but nearly direct", "valence_top_at": "Z", "conduction_bottom_at": "Γ", "least_direct_gap_eV": 6.15, "least_direct_gap_at": "Γ", "numerical_error_eV": 0.07, "quasiparticle_weight_at_valence_top": 0.77, "quasiparticle_weight_at_conduction_bottom": 0.81, "gap_between_the_same_states_in_r²SCAN_eV": 4.63, "gap_between_the_same_states_with_bare_exchange_eV": 15.4, "band_gap_with_spin_orbit_eV": 6.06, "least_direct_gap_with_spin_orbit_eV": 6.14}, "measured": ["Measured: band gap 5.8 eV (tetragonal).", "Measured on ZrO2 (tetragonal, P42/nmc): smallest direct gap 5.87 eV (film, nanostructure, 5 nm layers in Al2O3 nanolaminate, Al2O3 absorption subtracted, optical transmission and reflection)."], "ground_state": {"method": "r²SCAN", "program": "dft", "energy_above_hull_meV_per_atom": 27, "band_gap_eV": 4.6, "magnetic_order": "none"}, "notes_on_the_results": {"notes": ["Other k-points, in another valley or along a flat band, lie so near an edge in energy that whether the gap is direct is too close to tell.", "In r²SCAN the valence-band top is at a point near k = (0.23, 0.23, 0), where G₀W₀'s band is too near its own top to tell which is higher.", "On 64 k-points, with the screening and the empty bands cut off at 100 eV, G₀W₀'s gap is an unconverged 5.70 eV. Extrapolating the mesh, from 32 and 64 points, changes that by −0.01 eV. Extrapolating the basis, by runs with harder PAW files and cutoffs of up to 400 eV on a coarser mesh, and by a remainder that is fitted to higher cutoffs in small cells, changes it by +0.37 eV. The numerical error is about ±0.07 eV, mostly from the basis.", "Spin–orbit coupling changes r²SCAN's gap by under 0.02 eV.", "The remaining notes are on the crystal's structure and ground state.", "The crystal lies 27 meV per atom above another structure of this formula, a measured one (COD 2300296) in space group P2_1/c."]}, "run_times": {"this_property": ["G₀W₀@r²SCAN quasiparticle energies with their ground state, 6 runs (6 atoms): from 5 s (8 k-points, 178 bands, 100 eV screening cutoff) to 4.8 min (8 k-points, 1,256 bands, 400 eV screening cutoff) on 4 vCPUs, summing to 8.3 min.", "r²SCAN single point with band energies, 2 runs (6 atoms, 150 k-points): 2 s (bands at 8 k-points) and 2 s (bands at 1 k-point) on 4 vCPUs (AMD EPYC).", "r²SCAN+SOC single point with band energies (6 atoms, 150 k-points, with a search for the band edges): 20 s on 16 vCPUs (AMD EPYC).", "Together these used 39 vCPU-minutes."]}}